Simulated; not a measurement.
{"formula": "NiPS3", "space_group": "C2/m", "property": "relaxed structure and ground state", "method": {"name": "PBE0", "program": "dft", "in_general": "The crystal is relaxed with density functional theory in a plane-wave PAW code, using PBE0, a hybrid functional with a quarter of exact exchange, with spin. DFT starts from a learned potential's guess (PET-MAD or PET-OMat) where that lies near the starting structure, and from the starting structure too where the guess goes far. A few collinear magnetic orders are tried wherever a moment survives, and the relaxation keeps the starting symmetry unless such an order lowers it. All this is at 0 K, for perfectly ordered crystals, without zero-point energy, spin–orbit coupling, a Hubbard U or long-range dispersion forces. Here r²SCAN relaxes each crystal first and searches its magnetic orders. PBE0 then relaxes it again on a coarser k-mesh, and its energy is corrected to the usual mesh by the change that r²SCAN shows between the two. In HSE06, where we tested it, that leaves an error of about 2 meV per atom in an insulator, and up to 20 in a metal. Where both functionals give a crystal no moments and a gap of over 0.15 eV, and r²SCAN shows that the coarser mesh displaces its structure, that is corrected in the same way.", "caveats": ["Elemental Ni's magnetic order and energy are in doubt, since its d orbitals have several states. In our tests in HSE06, a ferromagnet of lower symmetry lay 0.05 eV per atom below the cubic one that was compared."]}, "notes": ["Elemental Ni's magnetic order and energy are in doubt, since its d orbitals have several states. In our tests in HSE06, a ferromagnet of lower symmetry lay 0.05 eV per atom below the cubic one that was compared."], "values": {"volume_Å3_per_atom": 21.44, "density_g_per_cm3": 2.88, "formation_energy_eV_per_atom": -0.556, "band_gap_eV": 3.79, "least_direct_gap_eV": 3.86, "magnetic_order": "antiferromagnetic", "net_spin_moment_μB_per_formula_unit": 0.0, "largest_atomic_spin_moment_μB": 1.56}, "structure": {"cell": {"a": 5.848, "b": 10.129, "c": 7.527, "beta": 105.89}, "sites": [["Ni", "4g", 0, 0.1669, 0], ["P", "4i", 0.4474, 0, 0.8514], ["S", "4i", 0.2374, 0, 0.2132], ["S", "8j", 0.2441, 0.3311, 0.2134]], "relaxed_in": "PBE0", "starting_structure": "a calculated one from the Materials Project", "before_relaxation": {"space_group": "C2/m", "cell": {"a": 5.82, "b": 10.084, "c": 6.896, "beta": 106.22}, "sites": [["Ni", "4g", 0, 0.1669, 0], ["P", "4i", 0.4448, 0, 0.8351], ["S", "4i", 0.2305, 0, 0.2293], ["S", "8j", 0.2492, 0.3271, 0.2292]]}}, "notes_on_the_results": {"notes": ["Relaxed NiPS₃: space group C2/m, 10 atoms in the primitive cell, 21.44 Å³ per atom, 2.88 g/cm³", "Neighbours: Ni has 6 S at 2.48 Å [NiS₆ octahedron, angles 85 to 96°]. P has 3 S at 2.03 Å and 1 P at 2.15 Å. S1 has 1 P at 2.03 Å and 2 Ni at 2.48 Å. S2 has 1 P at 2.03 Å and 2 Ni at 2.48 Å. The shortest Ni–Ni distance is 3.37 Å.", "The strongest bonds, judged by their lengths, form layers, and the shortest contact between those is S–S at 4.53 Å.", "Formation energy: −0.556 eV per atom, from fcc Ni (space group Fm-3m, antiferromagnetic in the lowest state that our search found in PBE0, unlike the real metal), black P (space group Cmce; measured enthalpies usually start from red P or else from white P, which lies higher) and orthorhombic S₈ (space group Fddd).", "Magnetism: antiferromagnetic, with no net moment. Spins are opposed in 1/3 of the Ni–Ni pairs at 3.38 Å. The spins form (110) layers 1.6 to 3.3 Å apart, two up and two down. The moments within atomic spheres, whose radii are about 0.4 of each atom's shortest bond and so grow with it, are Ni ±1.56; S1 ±0.06; S2 ±0.06 and 0.00 μB. r²SCAN searched the magnetic orders from 13 collinear starts, and its best with opposed spins was then relaxed in PBE0, as were parallel spins. In PBE0 it lies 21 meV per Ni below them, give or take 20 on these k-meshes. So that difference isn't given as the energy between orders. In r²SCAN itself, the best order with opposed spins lies 54 meV per Ni below parallel spins.", "r²SCAN had relaxed the crystal to 19.47 Å³ per atom.", "Band gap (PBE0): 3.79 eV, indirect. The least direct gap is 3.86 eV. That is in the zone of the magnetic cell, which is twice as large as the crystal's primitive cell and folds its bands. On this structure r²SCAN's gap is 1.70 eV, and its least direct gap is 1.76 eV."]}, "run_times": {"this_calculation": ["r²SCAN single point, 19 runs: from 5 s (10 atoms, 32 k-points, light settings) to 37 s (20 atoms, 18 k-points, spin-polarised, light settings) on 4 vCPUs, summing to 4.4 min.", "r²SCAN single point, 3 runs (spin-polarised): from 9 s (10 atoms, 192 k-points) to 21 s (20 atoms, 105 k-points) on 16 vCPUs, summing to 41 s.", "r²SCAN relaxation, 4 runs (spin-polarised): from 12 s (20 atoms, 24 k-points, 7 steps) to 27 s (10 atoms, 48 k-points, 8 steps) on 16 vCPUs, summing to 76 s.", "PBE0 single point, 2 runs (spin-polarised): 25 s (10 atoms, 36 k-points) and 50 s (20 atoms, 18 k-points) on 16 vCPUs.", "PBEsol+U single point, 2 runs (spin-polarised): 8 s (10 atoms, 18 k-points) and 11 s (20 atoms, 8 k-points) on 4 vCPUs (Intel Xeon).", "PBE0 single point, 2 runs (spin-polarised): 60 s (10 atoms, 36 k-points) and 6.5 min (20 atoms, 18 k-points) on 16 vCPUs.", "PBE0 relaxation, 4 runs (spin-polarised): from 24 s (10 atoms, 24 k-points, 2 steps) to 4.5 min (20 atoms, 18 k-points, 9 steps) on 16 vCPUs, summing to 7.8 min.", "r²SCAN single point with band energies, 2 runs (20 atoms, 105 k-points, spin-polarised): 47 s (bands at 118 k-points) and 64 s (bands at 67 k-points) on 16 vCPUs (Intel Xeon).", "PBE0 single point with band energies (20 atoms, 18 k-points, bands at 4 k-points, spin-polarised): 72 s on 16 vCPUs (Intel Xeon).", "Together these used 6.0 vCPU-hours."]}}